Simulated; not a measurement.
{"formula": "RbNaTeF6", "space_group": "P312", "property": "band gap", "method": {"name": "HSE06, without phonons or spin–orbit coupling, but for the values that name the coupling", "program": "dft"}, "notes": ["HSE06's band edges were sought on its k-mesh, at points where the ground state's bands lie at or near their edges, and where its own levels pointed to a narrower gap. So a place that symmetry doesn't fix is usually taken from those bands, and is only rough.", "The change that spin–orbit coupling makes to the gap is from HSE06 made self-consistent with it.", "Coordinates of k are in the reciprocal axes of the conventional cell."], "structure": {"cell": {"a": 5.921, "c": 5.852}, "sites": [["Rb", "1a", 0, 0, 0], ["Na", "1d", "1/3", "2/3", 0.5], ["Te", "1f", "2/3", "1/3", 0.5], ["F", "6l", 0.3882, 0.0277, 0.6973]], "relaxed_in": "r²SCAN", "starting_structure": "a calculated one from the Alexandria database"}, "values": {"band_gap_eV": 5.29, "gap_type": "indirect", "valence_top_at": "near k = (0.66, −0.33, 0.25)", "conduction_bottom_at": "A", "least_direct_gap_eV": 5.39, "least_direct_gap_at": "A", "band_gap_with_spin_orbit_eV": 5.14, "least_direct_gap_with_spin_orbit_eV": 5.24}, "ground_state": {"method": "r²SCAN", "program": "dft", "energy_above_hull_meV_per_atom": 99, "band_gap_eV": 4.41, "band_gap_with_spin_orbit_eV": 4.27, "magnetic_order": "none"}, "notes_on_the_results": {"on_the_method": {"known_error": "In our tests on ten ionic halides to which it gave 4 to 6 eV, HSE06 was 1.1 to 2.6 eV narrower than the measured band gap."}}, "run_times": {"this_property": ["HSE06 single point with band energies, 2 runs (9 atoms, bands at 2 k-points): 11 s (4×4×4 k-mesh) and 15 s (3×3×3 k-mesh) on 16 vCPUs (AMD EPYC).", "HSE06+SOC single point with band energies (9 atoms, 3×3×3 k-mesh, bands at 2 k-points): 50 s on 16 vCPUs (AMD EPYC).", "Together these used 20 vCPU-minutes."]}}